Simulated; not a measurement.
{"formula": "Li2In2SiSe6", "space_group": "Cc", "property": "point defect", "of": {"defect": "Se vacancy", "site": ["Se", "4a", 0.1979, 0.2638, 0.0627]}, "method": {"name": "DD-RSH-CAM supercell at one k-point, with the atoms held where r²SCAN+rVV10 left them after a search in PBEsol, and corrected for its size", "program": "VASP 6.6.1, with our DFT code for the band gap and the permittivities, and pydefect 0.10.1 for the correction", "known_error": "Seven anion vacancies' levels were 0.2 eV from measured ones on average."}, "notes": ["Only the nearest neighbours are listed, so longer bonds may be left out.", "The remaining notes are on the crystal's structure and ground state.", "The gap in r²SCAN+rVV10 is typically 20 to 30% too narrow, by our tests."], "caution": "Some of these results are doubtful; see the notes after them.", "structure": {"cell": {"a": 12.67, "b": 7.368, "c": 12.614, "beta": 109.92}, "sites": [["Li", "4a", 0, 0.1016, 0], ["Li", "4a", 0.2102, 0.3007, 0.6654], ["In", "4a", 0.0222, 0.4035, 0.3127], ["In", "4a", 0.3441, 0.0674, 0.0095], ["Si", "4a", 0.2749, 0.2328, 0.2516], ["Se", "4a", 0.0178, 0.2544, 0.4978], ["Se", "4a", 0.1979, 0.2638, 0.0627], ["Se", "4a", 0.2044, 0.0191, 0.8029], ["Se", "4a", 0.2305, 0.4795, 0.335], ["Se", "4a", 0.3959, 0.2364, 0.6222], ["Se", "4a", 0.4635, 0.2485, 0.3021]], "relaxed_in": "r²SCAN+rVV10", "starting_structure": "a measured one from the Crystallography Open Database"}, "values": {"host_band_gap_eV": 3.0, "stable_charges": [2, 0], "further_charges_may_be_stable": true, "transition_levels": [{"charges": "+2/0", "above_valence_band_eV": 1.25, "below_conduction_band_eV": 1.74}]}, "ground_state": {"method": "r²SCAN+rVV10", "program": "our DFT code", "energy_above_hull_meV_per_atom": 0, "magnetic_order": "none"}, "notes_on_the_results": {"notes": ["Charges from +2 to 0 were calculated, in a supercell of 66 atoms whose images lie 12.6 Å apart. There, at one mean-value k-point, away from Γ, VASP relaxed nine defect structures with PBEsol, and then, with r²SCAN+rVV10, the best at each charge that the defect held. A relaxation stops, often at its first step in the second functional, once it is predicted to gain under 4 meV more in the first or 8 meV in the second, and that gain is counted. One that runs out of steps may have up to 50 meV left. The size correction (after Kumagai and Oba) uses a static permittivity of 8.8 to 10.7 by axis. Of three sites it is on the one that is lowest at a charge of +2, by 0.10 and 0.12 eV in PBEsol. Its other charges were started only there, and on another site its levels may differ. Of the six sites that Se has, only three were calculated.", "VASP then ran DD-RSH-CAM on three of the defect's structures and on the perfect cell, with the atoms held. Those are the states that were stable in r²SCAN or might become so, and the hybrid hasn't tested any other charge. The valence-band top is the perfect cell's highest level, moved by r²SCAN's step from its k-point to the true top, and the gap of 3.0 eV is DD-RSH-CAM's by our DFT code. DD-RSH-CAM's share of exact exchange falls from 100% at short range to 18% at long range, which is the inverse of the crystal's electronic permittivity, and is half way between at 0.4 Å.", "As the Fermi level rises through the gap, the defect's charge goes from +2 to 0. (+2/0) lies 1.25 eV above the valence-band top and 1.74 eV below the conduction-band bottom. It takes more than one electron at once (negative U), and there the charge +1 lies 0.45 eV higher. No negative state was found to be stable in the gap.", "Counting from the valence-band top, the study from r²SCAN+rVV10's energies, in HSE06's gap of 2.5 eV, has (+2/0) at 0.80 eV. That puts (+2/0) 1.65 eV below HSE06's conduction-band bottom.", "At a charge of +2, one In atom nearby moves 1.0 Å away from the site, and then has 4 Se at 2.57 to 2.82 Å. At a charge of 0, its nearest Si (at first 2.26 Å away) moves about 0.3 Å inwards, its nearest In (at first 2.61 Å away) moves about 0.4 Å inwards, and its nearest Li (at first 2.64 Å away) moves about 0.8 Å outwards.", "No run was made at a negative charge, since the search stops where PBEsol shows no level of the defect's own for more electrons, so such a state isn't ruled out."]}, "run_times": {"this_property": ["Our DFT code, r²SCAN DFPT permittivity and Born charges with their ground state (22 atoms, 30 k-points, further k-points of its own for the field's response): 79 s on 16 vCPUs (AMD EPYC).", "Our DFT code, RPA@r²SCAN dielectric matrix at one q-point with its ground state (22 atoms, 3 k-points, 2,309 empty bands, 100 eV screening cutoff): 2.0 min on 16 vCPUs (AMD EPYC).", "Our DFT code, DD-RSH-CAM single point (22 atoms, 24 k-points): 2.0 min on 32 vCPUs (AMD EPYC).", "Our DFT code, r²SCAN single point (22 atoms, 24 k-points): 23 s on 4 vCPUs (AMD EPYC).", "Our DFT code, r²SCAN single point (22 atoms, 75 k-points): 15 s on 16 vCPUs (AMD EPYC).", "Our DFT code, r²SCAN single point with band energies (22 atoms, 24 k-points, bands at 54 k-points): 36 s on 16 vCPUs (Intel Xeon).", "Our DFT code, r²SCAN single point with band energies (22 atoms, 24 k-points, bands at 5 k-points): 22 s on 4 vCPUs (AMD EPYC).", "Our DFT code, HSE06 single point (22 atoms, 24 k-points): 2.8 min on 32 vCPUs (Intel Xeon).", "Our DFT code, r²SCAN single point with band energies (22 atoms, 32 k-points, bands at 4 k-points): 57 s on 4 vCPUs (Intel Xeon).", "Our DFT code, r²SCAN DFPT Γ-point phonons, permittivity and Born charges with their ground state (22 atoms, 30 k-points, further k-points of its own for the field's response): 7.0 min on 16 vCPUs (Intel Xeon).", "pydefect, finite-size charge corrections, 10 runs: 2 s each on 4 vCPUs (Intel Xeon), summing to 20 s.", "Its runs, timed or not, include those on the perfect crystal, and the semilocal search for the defect's structures."]}}